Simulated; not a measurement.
{"formula": "RbFeRu2O8", "space_group": "C2/m", "property": "Mössbauer parameters", "of": {"nucleus": "99Ru"}, "method": {"name": "r²SCAN", "program": "dft", "known_error": "In our tests its isomer shifts missed 11 measured ones by 0.06 mm/s on average, of a range of 1.9."}, "notes": ["The parameters are for atoms at rest. Velocities are for the γ ray of 89.4 keV. They are calculated without the U, on the structure and in the magnetic order that r²SCAN+U gave. The coupling is eQVzz, for the excited level's tabulated quadrupole moment Q of +231 mb (Stone, IAEA, INDC(NDS)-0833, 2021).", "The hyperfine field rests on the calculated magnetic order, leaves out its orbital and dipolar parts, which can be as large, and isn't given as a value. In our tests on two oxides, with parallel spins, it was 0.9 and 2.9 times the measured one.", "The isomer shift is against Ru metal, from the density at the nucleus by a straight line that is fitted to the measured shifts of 11 sites. Four of those are complex ions, which we calculated in salts of our own choice. We haven't compared this nucleus's calculated couplings with measured ones.", "The gradients are those of the magnetic state, whose order, uneven filling of the orbitals or slight distortion can give a site a gradient or an asymmetry that the structure's symmetry forbids.", "The gradient at Ru depends on how its open d shell is filled, which spin–orbit coupling, left out here, can change. In our tests on four salts of Fe with nearly degenerate d orbitals, the splittings were mostly 1.6 to 3 times too large.", "The remaining notes are on the crystal's structure and ground state.", "r²SCAN+U can choose the wrong magnetic order, or give one to a crystal that really has none."], "caution": "The crystal's structure or ground state is in some doubt; see the notes after the results.", "values": {"sites": {"Ru": {"isomer_shift_mm_per_s": 0.44, "quadrupole_coupling_mm_per_s": 0.41, "Vzz_1e21_V_per_m2": 5.35, "asymmetry": 0.36, "Vzz_axis": "at 13° to its shortest bond (to O)", "contact_hyperfine_field_T": null}}}, "structure": {"cell": {"a": 8.431, "b": 5.732, "c": 8.147, "beta": 97.92}, "sites": [["Rb", "2a", 0, 0, 0], ["Fe", "2c", 0, 0, 0.5], ["Ru", "4i", 0.3892, 0, 0.7016], ["O", "4i", 0.2344, 0, 0.5299], ["O", "4i", 0.3201, 0, 0.891], ["O", "8j", -0.0038, 0.244, 0.3201]], "relaxed_in": "r²SCAN+U (U = 2.5 eV on Fe)", "starting_structure": "a calculated one from the Alexandria database"}, "ground_state": {"method": "r²SCAN+U", "program": "dft", "energy_above_hull_meV_per_atom": 91, "magnetic_order": "antiferromagnetic", "kind_of_order_is_decided_in_this_method": false}, "notes_on_the_results": {"notes": ["At Ru the calculation gives a contact hyperfine field of size 33.3 T.", "By Löwdin's projections, Ru's d orbitals hold 5.95 electrons, and dxy + dx²−y² − (dxz + dyz)/2 − dz² is +0.13, with z along the axis of Vzz. These counts move charge from anions to cations, so they compare only between sites with like neighbours, and to about 0.03 electron. A positive imbalance makes Vzz more positive, but uneven p orbitals, which aren't counted, often outweigh it.", "The remaining notes are on the crystal's structure and ground state.", "The magnetic order is undecided, since the lowest states are too close to rank with confidence.", "The gap depends on the order: in r²SCAN+U and on the same k-points, another state, with a net moment of 1.0 μB per formula unit, has a gap that is 0.06 eV narrower.", "The crystal has moments on Ru, which has no U, and in our tests on such compounds the gap in r²SCAN+U was typically a third of HSE06's.", "The ground state leaves out spin–orbit coupling, which is strong on Ru, and can change or remove the moments, and with them the order and any gap."]}, "run_times": {"this_property": ["r²SCAN single point (24 atoms, 24 k-points, spin-polarised): 14 s on 4 vCPUs (AMD EPYC).", "r²SCAN single point (24 atoms, 120 k-points, spin-polarised): 28 s on 16 vCPUs (Intel Xeon).", "r²SCAN single point with electric field gradients (24 atoms, 120 k-points, spin-polarised): 38 s on 16 vCPUs (Intel Xeon).", "r²SCAN single point (24 atoms, 120 k-points, spin-polarised): 38 s on 16 vCPUs (Intel Xeon).", "Together these used 29 vCPU-minutes."]}}